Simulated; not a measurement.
{"formula": "Mg3Ir2In2", "space_group": "R-3m", "property": "Bader charges", "method": {"name": "r²SCAN, with Bader's analysis of the density", "program": "our DFT code", "known_error": "In our tests on over 100 crystals, our DFT code's and VASP's mean charges of an element differed by 0.01 e in the median, and by about 0.3 e at most, in perchlorates, where our DFT code's match a calculation with all the electrons."}, "notes": ["A Bader charge is not an oxidation state: in a salt it's usually smaller, and in an alloy it also counts how the atoms share the space.", "Our own script averages the atoms' charges, and gives any maximum of the density on a bond between two like atoms of a non-metal or metalloid to those atoms.", "Electrons between the atoms, as in an electride, count as an atom's unless the density has a maximum there.", "The values leave out spin–orbit coupling."], "values": {"mean_charges_e": {"Mg": 1.57, "Ir": -2.47, "In": 0.11}, "mean_basin_volumes_Å3": {"Mg": 6.3, "Ir": 34.4, "In": 21.6}}, "structure": {"cell": {"a": 4.606, "c": 21.385}, "sites": [["Mg", "3a", 0, 0, 0], ["Mg", "6c", 0, 0, 0.1359], ["Ir", "6c", 0, 0, 0.261], ["In", "6c", 0, 0, 0.3971]], "relaxed_in": "r²SCAN", "starting_structure": "a calculated one from the Alexandria database"}, "ground_state": {"method": "r²SCAN", "program": "our DFT code", "energy_above_hull_meV_per_atom": 19, "magnetic_order": "none"}, "run_times": {"this_property": ["Our DFT code, r²SCAN single point with Bader charges (7 atoms, 864 k-points): 18 s on 4 vCPUs (AMD EPYC)."]}}